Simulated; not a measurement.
{"formula": "Li2TcO4", "space_group": "I-42d", "property": "relaxed structure and formation energy", "method": {"name": "r²SCAN", "program": "dft", "known_error": "On oxides and halides in our tests, it missed measured formation enthalpies by 0.07 eV per atom and volumes by 1% on average. Its competing phases and elements may have used any of our builds. Put on one zero, their energies agreed within 0.13 meV per atom in nine of ten, but about one magnetic run in fifty ended in another state."}, "notes": ["A learned potential took the relaxation's first steps, and DFT finished it. No distortion of lower symmetry was looked for, except any that an order of spins or orbitals brings, so the crystal may be unstable against one.", "The hull is built from a list of measured and predicted phases of these elements, in the same method. Most of those were relaxed by a learned potential and then loosely by DFT, which in a few left the potential's cell as it was.", "In our tests the cohesive energies of 22 transition metals missed by 0.4 eV per atom on average, and a compound carries its elements' errors in proportion.", "The density takes Tc's mass number as 98.", "The formation energy is relative to bcc Li, hcp Tc and O₂ molecules.", "Our list of phases has no other structure of this formula, so none was compared.", "Technetium has no stable isotope, so this crystal is radioactive.", "r²SCAN can choose the wrong magnetic order, or give one to a crystal that really has none."], "caution": "Some of these results are doubtful; see the notes after them.", "values": {"formation_energy_eV_per_atom": -1.869, "energy_above_hull_meV_per_atom": 53, "cohesive_energy_eV_per_atom": 4.84, "band_gap_eV": 0.16, "gap_is_direct": true, "least_direct_gap_eV": 0.16, "density_g_per_cm3": 3.45, "volume_Å3_per_atom": 12.1, "magnetic_order": "ferromagnetic", "kind_of_order_is_decided_in_this_method": false, "net_moment_μB_per_formula_unit": 1.0, "dimensions_of_bonding": 3, "is_polar": false, "nearest_neighbours_Å": {"Tc–O": 1.77, "Li–O": 1.96}, "neighbours": {"Li": "4 O (2 at 1.96 and 2 at 1.97 Å) [LiO₄ tetrahedron, angles 104 to 114°]", "Tc": "4 O at 1.77 Å [TcO₄ tetrahedron, angles 105 to 120°]", "O": "1 Tc at 1.77 Å and 2 Li at 1.96 and 1.97 Å"}, "shortest_distances_of_other_pairs_Å": {"Li–Tc": 3.19, "Li–Li": 3.27, "Tc–Tc": 3.93}, "lowest_mixture_of_other_formulas": [{"formula": "Li3TcO4", "space_group": "Pmmn", "share_of_atoms": 0.571, "formation_energy_eV_per_atom": -2.018, "structure_is_from": "OQMD"}, {"formula": "LiTcO4", "space_group": "P-1", "share_of_atoms": 0.429, "formation_energy_eV_per_atom": -1.792, "structure_is_by_analogy": true}], "energy_above_that_mixture_meV_per_atom": 53}, "structure": {"cell": {"a": 7.13, "c": 6.662}, "sites": [["Li", "8d", 0.3755, 0.25, 0.125], ["Tc", "4a", 0, 0, 0], ["O", "16e", 0.0271, 0.7127, 0.3834]], "relaxed_in": "r²SCAN", "before_relaxation": {"source": "a calculated one from the Open Quantum Materials Database", "space_group": "I-42d", "cell": {"a": 7.089, "c": 6.817}, "sites": [["Li", "8d", 0.3643, 0.25, 0.125], ["Tc", "4a", 0, 0, 0], ["O", "16e", 0.0237, 0.7066, 0.3981]]}}, "notes_on_the_results": {"notes": ["Through its 4 O, Li shares corners with 4 Li (Li–O–Li 113°) and 4 Tc. Through its 4 O, Tc shares corners with 8 Li.", "The magnetic order is undecided, since the lowest states are too close to rank with confidence.", "The gap depends on the order: in r²SCAN and on the same k-points, another state, with opposed spins and no net moment, has a gap that is 0.19 eV wider.", "The band gap is direct, at Γ. Both edges of the gap belong to the majority spin.", "Without a U, the gap in r²SCAN of a compound with moments on an open d shell can be several times too narrow."]}, "run_times": {"relaxation_and_ground_state": ["The learned potential PET-MAD, first guess at the structure, which DFT may not use (14 atoms): 8 s on 4 vCPUs (AMD EPYC).", "r²SCAN single point, 8 runs (14 atoms): from 4 s (5×5×5 k-mesh, light settings) to 15 s (6×6×6 k-mesh, spin-polarised) on 4 vCPUs, summing to 70 s.", "r²SCAN single point, 7 runs (spin-polarised): from 6 s (28 atoms, 48 k-points, light settings) to 35 s (56 atoms, 64 k-points) on 16 vCPUs (Intel Xeon), summing to 1.9 min.", "r²SCAN relaxation (14 atoms, 6×6×6 k-mesh, spin-polarised, 9 steps): 23 s on 16 vCPUs (Intel Xeon).", "r²SCAN single point with band energies (14 atoms, 256 k-points, bands at 95 k-points, spin-polarised): 17 s on 16 vCPUs (Intel Xeon).", "r²SCAN single point with band energies (14 atoms, 256 k-points, bands at 3 k-points, spin-polarised): 23 s on 4 vCPUs (Intel Xeon).", "Together these used 47 vCPU-minutes."]}}